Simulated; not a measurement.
{"formula": "AuSn4", "space_group": "Ccce", "property": "dilute substitutional solute", "of": {"solute": "Ti"}, "method": {"name": "r²SCAN supercell, relaxed in a fixed cell and corrected for its strain", "program": "dft", "known_error": "In pure non-magnetic metals, plain r²SCAN missed 22 measured heats of solution by 0.13 eV on average and up to 0.5, 32 changes of volume by 0.6 Å³ and up to 3.8, with transition metals' the worst, and 18 bindings with a vacancy by 0.07 eV and up to 0.2, and all three heats at saturation were 0.3 to 0.7 eV too high; no compound was checked."}, "notes": ["One atom of Ti took the place of one of Sn or Au in a supercell of 60 atoms that repeats every 11.9 Å, and the atoms were relaxed in the fixed cell. Each of two unlike sites was calculated.", "The values leave out spin–orbit coupling.", "The remaining notes are on the crystal's structure and ground state.", "r²SCAN puts grey tin, the reference for Sn, about 0.1 eV per atom too far below white tin, the metal (against the real difference in Mehl et al., arXiv:2010.07168). So a metal's formation energy can be about 0.1 eV too high for each Sn atom, as our fit to measured intermetallics also finds, with a wide scatter. That changes its energy above the hull only where elemental Sn is a competing phase."], "structure": {"origin_choice": 2, "cell": {"a": 6.577, "b": 11.853, "c": 6.538}, "sites": [["Au", "4a", 0, 0.25, 0.25], ["Sn", "16i", 0.1647, 0.1194, 0.5852]], "relaxed_in": "r²SCAN", "starting_structure": "a measured one from the Crystallography Open Database"}, "values": {"replaces": "Sn", "heat_of_solution_from_its_element_eV": -0.07, "chemical_potential_of_the_replaced_atom_for_that_heat_from_its_element_eV": 0.0, "heat_of_solution_at_saturation_eV": 0.81, "change_of_volume_Å3_per_solute_atom": -10.2, "solute_moment_μB": 1.0}, "ground_state": {"method": "r²SCAN", "program": "dft", "energy_above_hull_meV_per_atom": 85, "magnetic_order": "none"}, "notes_on_the_results": {"notes": ["Its heat of solution on Sn is −0.07 eV, counted from ω-Ti (space group P6/mmm, lower in r²SCAN than its usual form), so dissolving it gives off heat. By these energies the host lies above a mixture of other phases, and so can't grow in equilibrium. The conditions that those would set stand in for its growth, with a chemical potential, counted from the element at 0 K, of 0.00 eV for Sn. The heat would be 0.01 eV on Au. At saturation the heat on Sn is 0.81 eV, with chemical potentials, counted from the elements at 0 K, of −0.88 eV for Ti and 0.00 eV for Sn, in equilibrium with elemental Sn, solid Au₂Sn₃ from our own calculations and solid TiAu₂ from the Materials Project. That heat depends on how stable solid Au₂Sn₃ really is, for which only a predicted structure was used. The higher the heat at saturation, the less dissolves. The host lies 85 meV per atom above its competing phases of other formulas, and is taken as level with them for the chemical potentials, which is a convention: setting them by the host and some of those phases could move a heat by many times that much.", "With the Ti on Sn, relaxing moves the nearest atoms: 2 Au by 0.16 Å outwards on average; 6 Sn by 0.08 to 0.38 Å inwards. The Ti ends 0.48 Å off the site, and as nearest neighbours has 2 Au at 2.79 to 2.84 Å and 8 Sn at 2.98 to 3.49 Å. By the cell's stress and the host's bulk modulus, each atom of Ti would shrink the crystal by 10.2 Å³, or 40% of a mean atom's volume. The Ti has a moment of 0.97 μB. A real solute's may fluctuate or be screened, which this calculation can't show, and its size and heat depend on it. The cell has a net moment of 1.18 μB, along the solute's.", "On Au the Ti would change the volume by −3.0 Å³, has next to no moment, and has 8 Sn at 2.86 Å.", "No site between the atoms was calculated. Each cell was relaxed again after the Ti had been pushed 0.3 Å off its place, so that no symmetry could hold it. That gained no more than 0.02 eV. A lower form may still have been missed. Zero-point motion and the entropy of vibrations are left out.", "The remaining notes are on the crystal's structure and ground state.", "The crystal's relaxation began in space group Aea2 with 10 atoms in the primitive cell, and ended within 0.03 Å of the higher symmetry of space group Ccce."]}, "run_times": {"this_property": ["Choice of a supercell: 2 s on 16 vCPUs (Intel Xeon).", "r²SCAN single point, 6 runs: from 13 s (10 atoms, 750 k-points) to 2.9 min (60 atoms, 5×5×5 k-mesh) on 16 vCPUs (AMD EPYC), summing to 9.2 min.", "r²SCAN single point (60 atoms, 5×5×5 k-mesh, spin-polarised): 9.7 min on 32 vCPUs (AMD EPYC).", "r²SCAN relaxation in a fixed cell, 7 runs (60 atoms, 16 k-points): from 69 s (4 steps) to 8.0 min (spin-polarised, 6 steps) on 16 vCPUs (AMD EPYC), summing to 24 min.", "Together these used 14 vCPU-hours.", "Its runs, timed or not, include those on the perfect crystal, but not any shared ones behind its elements' energies and its competing phases."]}}